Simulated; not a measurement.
{"formula": "Ca2GeS4", "space_group": "Fddd", "property": "band gap under pressure", "method": {"name": "r²SCAN+rVV10, from cells of slightly less and more volume with the shape and atoms relaxed, at 0 K", "program": "dft", "known_error": "In our tests of r²SCAN on nine mostly stiff crystals without moments, the gap's dE/d ln V was on average 1.0 eV from the measured one and its dE/dP 7 meV per GPa, though a soft crystal's error per GPa can be many times that."}, "notes": ["The remaining notes are on the crystal's structure and ground state.", "The gap in r²SCAN+rVV10 is typically 20 to 30% too narrow, by our tests."], "caution": "Some of these results are doubtful; see the notes after them.", "structure": {"origin_choice": 2, "cell": {"a": 7.536, "b": 12.172, "c": 15.068}, "sites": [["Ca", "16f", 0.125, 0.4278, 0.125], ["Ge", "8a", 0.125, 0.125, 0.125], ["S", "32h", 0.0417, 0.2592, 0.4514]], "relaxed_in": "r²SCAN+rVV10", "starting_structure": "a calculated one from the Alexandria database"}, "values": {"gap_slope_with_pressure_meV_per_GPa": -15.8, "gap_slope_with_log_volume_eV": 0.81, "least_direct_gap_slope_with_log_volume_eV": 1.0, "hydrostatic_bulk_modulus_GPa": 51.2}, "ground_state": {"method": "r²SCAN+rVV10", "program": "dft", "energy_above_hull_meV_per_atom": 53, "band_gap_eV": 2.4, "magnetic_order": "none"}, "notes_on_the_results": {"notes": ["With 2% less and more volume (steps of 0.02 in ln V), and the shape and atoms relaxed, the pressure changes by +1.07 and −0.98 GPa, which is a bulk modulus of 51.2 GPa. Each 1% of volume changes a by 0.38%, b by 0.37% and c by 0.25%.", "The r²SCAN+rVV10 gap changes by −17 meV when squeezed and by +15 meV when stretched, so dE/d ln V is 0.81 eV and dE/dP is −15.8 meV per GPa.", "The least direct gap changes by −21 meV when squeezed and by +19 meV when stretched, so its dE/d ln V is 1.00 eV and its dE/dP is −19.6 meV per GPa.", "A slope of under 1 eV in the volume is within the method's error, so even its sign is unsure.", "The remaining notes are on the crystal's structure and ground state.", "The crystal lies 53 meV per atom above another structure of this formula, one from the Materials Project in space group Pnma."]}, "run_times": {"this_property": ["r²SCAN+rVV10 relaxation in a fixed cell, 6 runs (14 atoms, 108 k-points): from 7 s (2 steps) to 25 s (1 step) on 16 vCPUs, summing to 70 s.", "r²SCAN+rVV10 single point with band energies, 3 runs (14 atoms, 32 k-points, bands at 41 k-points): 5 to 8 s each on 16 vCPUs (AMD EPYC), summing to 18 s.", "Together these used 23 vCPU-minutes."]}}